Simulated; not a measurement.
{"formula": "Sc3Mg2", "space_group": "P4/mmm", "property": "a calculation that gave no result", "of": {"calculation": "magnetocrystalline anisotropy", "settings": {"functional": "r2SCAN", "self-consistent": false}}, "method": {"name": "magnetocrystalline anisotropy, for the crystal as relaxed in r²SCAN", "program": "dft"}, "notes": ["The remaining notes are on the crystal's structure and ground state.", "r²SCAN can give a metal moments that are too large, or that the real one lacks, and can choose the wrong order."], "caution": "The crystal's structure or ground state is in some doubt; see the notes after the results.", "structure": {"cell": {"a": 3.55, "c": 18.798}, "sites": [["Sc", "1a", 0, 0, 0], ["Sc", "1d", 0.5, 0.5, 0.5], ["Sc", "2g", 0, 0, 0.1955], ["Sc", "2g", 0, 0, 0.3938], ["Mg", "2h", 0.5, 0.5, 0.0978], ["Mg", "2h", 0.5, 0.5, 0.2944]], "relaxed_in": "r²SCAN", "starting_structure": "a calculated one from the Alexandria database"}, "ground_state": {"method": "r²SCAN", "program": "dft", "energy_above_hull_meV_per_atom": 12, "magnetic_order": "antiferromagnetic"}, "notes_on_the_results": {"notes": ["The anisotropy is not settled, since the spins' response to spin–orbit coupling could not be solved.", "The remaining notes are on the crystal's structure and ground state.", "Against the structure on which the magnetic orders were first compared, the lowest one's relaxation strains the crystal by up to 2.5% and shifts atoms by up to 0.07 Å."]}, "run_times": {"this_calculation": ["r²SCAN single point with force-theorem magnetic anisotropy, stopped by an error (10 atoms, 162 k-points, spin-polarised): 64 s on 16 vCPUs (AMD EPYC)."]}}